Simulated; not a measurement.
{"formula": "C4H12N2O10P2V2", "space_group": "P2_1/c", "property": "magnetic ordering temperature, exchange couplings and magnons", "method": {"name": "r²SCAN+U+rVV10 (U = 1 eV on V) fit to collinear orders' energies, with a classical Monte Carlo", "program": "The DFT code and UppASD 6.0.2", "known_error": "On oxides and fluorides with a U it was mostly too low, and came within a quarter of the measured ordering temperature for 7 of 9 in our first test but only 1 of 11 in a second, where it gave 0.1 to 2 times the measured one, and it was far too high for a ferromagnetic iodide."}, "notes": ["These values belong to the calculated collinear order, which may well not be the real one, and another order would have others.", "The couplings are from the energies of collinear orders, with the relaxed crystal held. 14 runs were made, in cells of up to 128 atoms. The k-meshes have 8 to 27 points.", "The model leaves out anisotropy, which can hold a collinear order against a small gain.", "The Curie–Weiss temperature is much rougher than an ordering temperature, and can have the wrong sign where couplings compete.", "A coupling's neighbours are the number of such pairs that an atom of its first site has, on average.", "With the same couplings, quantum spins S would have mean-field and Curie–Weiss temperatures (S + 1)/S times as large as these classical ones.", "With a U the couplings and magnons may still be too strong. Classical spins order too low, which can hide that in the temperature.", "The remaining notes are on the crystal's structure and ground state.", "r²SCAN+U+rVV10 can choose the wrong magnetic order, or give one to a crystal that really has none.", "A U can give moments to a compound with one d electron that really has none, as it does the metal SrVO₃, and VO₂, whose ions really pair."], "caution": "Some of these results are doubtful; see the notes after them.", "structure": {"cell": {"a": 8.813, "b": 8.188, "c": 8.449, "beta": 111.23}, "sites": [["N", "4e", 0.1388, 0.0695, 0.4745], ["H", "4e", 0.0329, 0.6662, 0.2495], ["H", "4e", 0.0517, 0.7342, 0.0576], ["H", "4e", 0.129, 0.1101, 0.7144], ["H", "4e", 0.1738, 0.5196, 0.9079], ["H", "4e", 0.2252, 0.162, 0.4928], ["H", "4e", 0.2724, 0.5389, 0.2091], ["V", "4e", 0.3398, 0.0374, 0.1758], ["C", "4e", 0.0289, 0.6288, 0.1248], ["C", "4e", 0.15, 0.0065, 0.6439], ["P", "4e", 0.4424, 0.7334, 0.9795], ["O", "4e", 0.1617, 0.1093, 0.1419], ["O", "4e", 0.3215, 0.6501, 0.821], ["O", "4e", 0.3556, 0.6138, 0.5095], ["O", "4e", 0.3981, 0.2173, 0.0425], ["O", "4e", 0.4833, 0.6151, 0.1306]], "relaxed_in": "r²SCAN+U+rVV10 (U = 1 eV on V)", "starting_structure": "a measured one from the Crystallography Open Database"}, "values": {"neel_temperature_K": null, "mean_field_temperature_K": null, "curie_weiss_temperature_K": -3.5, "model_keeps_the_order": false, "magnon_bandwidth_meV": null, "mean_spins_with_what_they_induce_μB": {"V": 1.0}, "chief_couplings": [{"pair": "V–V", "distance_Å": 4.82, "neighbours": 1, "spins": "opposed", "J_meV": 0.07}, {"pair": "V–V", "distance_Å": 4.87, "neighbours": 2, "spins": "parallel", "J_meV": -0.13}, {"pair": "V–V", "distance_Å": 5.21, "neighbours": 1, "spins": "opposed", "J_meV": -0.36}, {"pair": "V–V", "distance_Å": 5.47, "neighbours": 2, "spins": "opposed", "J_meV": -0.03}, {"pair": "V–V", "distance_Å": 6.32, "neighbours": 2, "spins": "opposed", "J_meV": -0.15}]}, "ground_state": {"method": "r²SCAN+U+rVV10", "program": "dft", "energy_above_hull_meV_per_atom": 95, "magnetic_order": "antiferromagnetic", "kind_of_order_is_decided_in_this_method": false}, "notes_on_the_results": {"notes": ["They are fitted to E = −Σ J e·e over pairs of unit vectors, so a positive J favours parallel spins. There are 7 couplings, out to 7.7 Å, which take in those of longer bonds. Of the couplings, 2 are too small to tell from none, and taken as none. The fit misses the energies by 0.00 meV per spin, where those energies span 0.67 meV per spin.", "All of one atom's couplings add up to: V +0.40 meV. In such a sum each counts as positive where it favours this order. In the model, parallel spins lie 0.66 meV per spin above this order, with the structure held.", "Cooled in UppASD, the model ends in a spiral or canted state, 0.08 meV per spin below this order. That gain is 29.2% of the cooled state's energy. In that state the V–V pairs at 4.82 Å that are opposed in this order have a mean cosine of +0.92, and the V–V pairs at 4.87 Å that are parallel in this order have a mean cosine of −0.23.", "In a classical Monte Carlo (UppASD) the cooled state orders at 0.58 K, against 2.2 K in mean field. Since that state isn't the collinear order that was calculated, neither of its temperatures is given as a value. In one direction its order has next to no stiffness, since its layers or chains are hardly coupled or since couplings cancel, and a lone layer or chain of such spins never quite orders. So the Monte Carlo's figure is only an estimate: the temperature at which the order spreads across the finite sample that was simulated, or across one of its layers. Whether and where the real crystal orders would depend on its anisotropy and on quantum fluctuations, which are left out.", "The remaining notes are on the crystal's structure and ground state.", "The magnetic order is undecided, since the lowest states are too close to rank with confidence.", "The gap depends on the order: in r²SCAN+U+rVV10 and on the same k-points, another state, with a net moment of 0.5 μB per formula unit, has a gap that is 0.09 eV narrower."]}, "run_times": {"this_property": ["r²SCAN+U+rVV10 single point, 14 runs (spin-polarised): from 16 s (64 atoms, 3×3×3 k-mesh) to 45 s (128 atoms, 12 k-points) on 16 vCPUs, summing to 7.1 min.", "UppASD, classical Heisenberg Monte Carlo temperature scan with the model's ground state (4 spins and 16 couplings per cell, supercells of some thousands of spins): 65 s on 16 vCPUs (AMD EPYC).", "Together these used 2.2 vCPU-hours."]}}